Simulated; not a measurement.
{"formula": "ScS", "space_group": "Fm-3m", "property": "a calculation that gave no result", "of": {"calculation": "a search for hops corrected by DFT", "settings": {"ion": "S", "by": "interstitial", "directions": 1}}, "method": {"name": "a search for hops corrected by DFT, for the crystal as relaxed in r²SCAN", "program": "UPET 0.3.1, and the DFT code"}, "notes": ["The remaining notes are on the crystal's structure and ground state.", "A real form can lie above another if it is made at high pressure or temperature. DFT can also misrank two forms, as r²SCAN puts rutile above anatase, and hcp Co above bcc."], "caution": "The crystal's structure or ground state is in some doubt; see the notes after the results.", "structure": {"cell": {"a": 5.209}, "sites": [["Sc", "4a", 0, 0, 0], ["S", "4b", 0.5, 0.5, 0.5]], "relaxed_in": "r²SCAN", "starting_structure": "a calculated one from the Materials Project"}, "ground_state": {"method": "r²SCAN", "program": "dft", "energy_above_hull_meV_per_atom": 16, "magnetic_order": "none"}, "notes_on_the_results": {"notes": ["No barrier is given for interstitial S, since what the learned potential takes for a saddle is, in DFT, lower than the place that it leads from, so the true saddle wasn't found. The search ran in the learned potential PET-MAD, in a supercell of 54 atoms that repeats every 11.0 Å, with the crystal's lattice held. The interstitial is neutral, since the crystal is a metal. As the potential relaxes it in this supercell, without DFT, the interstitial can rest in several forms. Form A is at (0.25, 0.25, 0.25), with 4 Sc at 2.38 Å and 4 S at 2.66 Å. Form B, which is 0.11 eV higher, is a pair of S atoms 2.29 Å apart that share one S site. In r²SCAN, form A is the lowest, and form B is 0.30 eV higher. Energies are counted from the interstitial's lowest form, and the potential's values, in the same supercell, are in brackets. Those values, all of the potential's other figures below and the lengths of the hops come from structures that the potential relaxed and DFT didn't. The interstitial's hop calculated in r²SCAN is one from form A to form B, in which 2 atoms move together, by 1.12 and 1.09 Å, with its saddle at 0.03 eV (0.07). The potential's own energies, on structures that it relaxed and DFT didn't, give 0.07 eV in this supercell. Taken as they stand, DFT's give a path in all three directions at 0.30 eV. That figure fails a check, so it may be far off, and doesn't count as a value. In the supercell the potential has 0.07 eV for the saddle that limits its own easiest path, and on the same structures, with no atom moved, a second potential, PET-OMat, has 0.12 eV.", "The remaining notes are on the crystal's structure and ground state.", "The crystal lies 16 meV per atom above another structure of this formula, one built by analogy with a form of ScTe, in space group P6_3/mmc."]}, "run_times": {"this_calculation": ["The learned potential PET-MAD, relaxations and nudged elastic bands for an interstitial's hops, then single points of the smaller cell in PET-OMat (55 atoms, at least 2 paths, minima and saddles relaxed again with 325 atoms): 4.0 min on 16 vCPUs (AMD EPYC).", "The learned potential PET-MAD, finite-difference Hessian to precondition DFT's steps, 3 runs (55 atoms): 39 to 45 s each on 4 vCPUs (AMD EPYC), summing to 2.0 min.", "r²SCAN single point, 7 runs (55 atoms, 4×4×4 k-mesh): 23 to 38 s each on 16 vCPUs (AMD EPYC), summing to 3.8 min.", "Together these used 2.2 vCPU-hours."]}}